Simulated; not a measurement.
{"formula": "AgHgTeI", "space_group": "R3m", "property": "effective masses", "method": {"name": "r²SCAN+rVV10 without spin–orbit coupling or phonons, as the bare bands' conductivity masses, averaged over each edge's carriers at 300 K", "program": "The DFT code and BoltzTraP2 26.3.1"}, "notes": ["A carrier's mass is the harmonic mean over directions.", "The distance to the next band is the least at one k-point, among the states within 0.1 eV of the edge.", "Spin–orbit coupling on its heavy atoms can change the masses markedly.", "Spin–orbit coupling splits a degenerate valence top, and can make the holes' density-of-states mass lighter.", "The remaining notes are on the crystal's structure and ground state.", "r²SCAN+rVV10 puts Cu's and Ag's filled d levels too high, so such a compound's gap is typically 0.6 to 1.1 eV too narrow, and can close.", "With spin–orbit coupling a gap in r²SCAN+rVV10 is usually too narrow, so it needn't be nearer the real one than the gap without."], "caution": "Some of these results are doubtful; see the notes after them.", "structure": {"cell": {"a": 4.625, "c": 22.645}, "sites": [["Ag", "3a", 0, 0, 0], ["Hg", "3a", 0, 0, 0.487], ["Te", "3a", 0, 0, 0.1207], ["I", "3a", 0, 0, 0.621]], "relaxed_in": "r²SCAN+rVV10", "starting_structure": "a calculated one from the Alexandria database"}, "values": {"electron_mass_mₑ": 0.046, "electron_masses_by_direction_mₑ": {"in the ab plane": 0.035, "along c": 0.13}, "electron_density_of_states_mass_mₑ": 0.045, "effective_density_of_conduction_states_at_300_K_per_cm3": 2.4e+17, "conduction_bottom_at": "Γ", "distance_to_the_next_conduction_band_eV": 1.99, "hole_mass_mₑ": 0.49, "hole_masses_by_direction_mₑ": {"in the ab plane": 0.37, "along c": 1.5}, "hole_density_of_states_mass_mₑ": 1.0, "effective_density_of_valence_states_at_300_K_per_cm3": 2.5e+19, "valence_top_at": "Γ", "distance_to_the_next_valence_band_eV": 0.0}, "ground_state": {"method": "r²SCAN+rVV10", "program": "dft", "energy_above_hull_meV_per_atom": 40, "magnetic_order": "none"}, "notes_on_the_results": {"notes": ["Two bands meet at the valence top, to within 5 meV.", "Spin–orbit coupling may invert these bands, which would make these masses false.", "The gap of these bands, 0.22 eV, is well under HSE06's with spin–orbit coupling, 0.39, so a light band's mass is probably too light."], "on_the_method": {"known_error": "Spin–orbit coupling takes much of this crystal's gap, so these masses can be far off, which our tests don't cover."}}, "run_times": {"this_property": ["r²SCAN+rVV10 single point with band energies, 4 runs (4 atoms, 196 k-points): from 10 s (bands at 48 k-points) to 34 s (bands at 249 k-points) on 4 vCPUs (Intel Xeon), summing to 97 s.", "r²SCAN+rVV10 single point with band energies, 2 runs (4 atoms, 196 k-points, bands at 320 k-points): 9 to 12 s each on 16 vCPUs (Intel Xeon).", "BoltzTraP2, band interpolation and Boltzmann transport (4 atoms, 4 bands, 658 irreducible k-points): 23 s on 4 vCPUs (AMD EPYC).", "Together these used 14 vCPU-minutes."]}}